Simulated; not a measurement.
{"material": "CuZn(110) on Mo₂C(111) (ζ-Fe₂N structure)", "family": "metal films on conducting carbides and nitrides", "design": {"metal": "CuZn(110)", "substrate": "Mo2C(111)"}, "interface": "CuZn(110) on Mo₂C(111) (ζ-Fe₂N structure)", "metal_structure": "caesium chloride", "model": "A clean film on a clean face, at 0 K. It is strained to a common cell with at least six of its atoms to a layer, and never to a smaller one or a multiple of that, even where the two lattices match, so it usually meets the face at many different sites. The work of adhesion is the work to part them, or twice the metal's surface energy if that is less. The contact angle follows from it by the Young–Dupré equation.", "method": "r²SCAN+rVV10 with PAW at 450 eV, in the DFT code. The learned potential PET-MAD searched for the face's reconstruction and the film's placing, and DFT relaxed the lowest that it found, with the ceramic's lower half held and the film's outer layers rigid. There is no dipole correction. Each material's crystal and surface energy, and an insulator's band edges, were calculated once beforehand, and aren't among this design's timed runs.", "check_against_measurements": {"summary": "The work of adhesion was compared with published wetting, mostly read at second hand (Samsonov 1980, Xiao 1996, Nicholas 1998, Frage 2002, and others). Nearly all is of liquid drops, whose works were divided by 0.78, the median ratio of the liquids' measured tensions to the calculated surface energies. Only six pairs on these crystals were scored, too few for a verdict. Changes between Ag, Cu, Co and Ni on TiN were 0.89 J/m² off, against 1.68 for predicting none. The one change of substrate was 2.7 J/m² off, against a single doubtful angle for Co on ZrN, so the least change is supported only for a change of metal. On TiN and TiC, Ag, Cu, Co and Sn came out 0.5 to 1.2 J/m² too high. Pairs that reacted in the laboratory or were disputed were left out, though some are allowed here, such as Co on TiC. The angle was not scored, and the height is unchecked. Those six are all on the rock salt structure. Two that were found later, Cu on Mo₂C and Ag on Ti₂SnC, were missed by 0.1 and 0.2 J/m². The second was calculated to wet fully, so its value is just twice silver's surface energy. The other structures are unchecked, as are films of Sb, Bi and compounds.", "properties": {"work of adhesion": {"bar": "missed, with an error in a change of 1.30 J/m² where at most 0.45 was allowed, on 4 independent changes where 8 were needed", "least_change_taken_as_resolved": "1.5 J/m²"}}}, "warnings": ["The film is perfectly ordered, and none of its elements is let gather at a face. Its contact angle is only formal."], "work_of_adhesion_J_per_m2": 2.86, "work_to_part_J_per_m2": 2.86, "work_to_part_before_sides_relax_J_per_m2": 3.66, "work_to_part_by_PET_MAD_J_per_m2": 2.28, "contact_angle_degrees": 39, "metal_surface_energy_J_per_m2": 1.61, "ceramic_surface_energy_mean_of_both_faces_J_per_m2": 3.09, "first_layer_above_highest_ceramic_atom_angstrom": 1.5, "first_layer_to_nearest_ceramic_atom": {"Cu–Mo": {"least_angstrom": 2.36, "mean_angstrom": 2.67}, "Cu–C": {"least_angstrom": 2.1, "mean_angstrom": 2.99}, "Zn–Mo": {"least_angstrom": 2.43, "mean_angstrom": 2.73}, "Zn–C": {"least_angstrom": 2.22, "mean_angstrom": 3.05}}, "in_the_top_angstrom_of_a_cell_of_the_bare_face": "3 Mo and 2 C", "area_angstrom2": 146.9, "film_principal_strains": [0.0539, -0.0273], "angle_as_laid_between_film_shortest_in_plane_bond_and_face_shortest_repeat_degrees": 0.0, "k_mesh": [2, 2, 1], "crystals": ["Mo₂C is indexed in Pbcn, with a = 4.718 Å, b = 6.040 Å, c = 5.197 Å, as DFT relaxed it. It started from the Materials Project's entry mp-1552, which PET-MAD relaxed first.", "CuZn is indexed in Pm-3m, with a = 2.906 Å, as DFT relaxed it. It started from the Crystallography Open Database's entry 9008814, which PET-MAD relaxed first."], "structure_relaxed_by_PET_MAD": {"cell_angstrom": [[-10.191, 6.978, 0.0], [-10.868, -6.978, 0.0], [0.0, 0.0, 27.351]], "elements": ["Mo", "Mo", "Mo", "Mo", "Mo", "Mo", "Mo", "Mo", "Mo", "C", "C", "C", "C", "C", "C", "Mo", "Mo", "Mo", "Mo", "Mo", "Mo", "C", "C", "C", "C", "C", "C", "Mo", "Mo", "Mo", "Mo", "Mo", "Mo", "Mo", "Mo", "Mo", "Mo", "Mo", "Mo", "Mo", "Mo", "Mo", "Mo", "Mo", "Mo", "C", "C", "C", "C", "C", "C", "Mo", "Mo", "Mo", "Mo", "Mo", "Mo", "C", "C", "C", "C", "C", "C", "Mo", "Mo", "Mo", "Mo", "Mo", "Mo", "Mo", "Mo", "Mo", "Mo", "Mo", "Mo", "Mo", "Mo", "Mo", "Mo", "Mo", "Mo", "C", "C", "C", "C", "C", "C", "Mo", "Mo", "Mo", "Mo", "Mo", "Mo", "C", "C", "C", "C", "C", "C", "Mo", "Mo", "Mo", "Mo", "Mo", "Mo", "Mo", "Mo", "Mo", "Zn", "Zn", "Zn", "Zn", "Zn", "Zn", "Zn", "Zn", "Zn", "Zn", "Zn", "Zn", "Cu", "Cu", "Cu", "Cu", "Cu", "Cu", "Cu", "Cu", "Cu", "Cu", "Cu", "Cu", "Zn", "Zn", "Zn", "Zn", "Zn", "Zn", "Zn", "Zn", "Zn", "Zn", "Zn", "Zn", "Cu", "Cu", "Cu", "Cu", "Cu", "Cu", "Cu", "Cu", "Cu", "Cu", "Cu", "Cu", "Zn", "Zn", "Zn", "Zn", "Zn", "Zn", "Zn", "Zn", "Zn", "Zn", "Zn", "Zn", "Cu", "Cu", "Cu", "Cu", "Cu", "Cu", "Cu", "Cu", "Cu", "Cu", "Cu", "Cu", "Zn", "Zn", "Zn", "Zn", "Zn", "Zn", "Zn", "Zn", "Zn", "Zn", "Zn", "Zn", "Cu", "Cu", "Cu", "Cu", "Cu", "Cu", "Cu", "Cu", "Cu", "Cu", "Cu", "Cu"], "positions_angstrom": [[-11.291, 0.836, 5.5], [-4.272, 0.836, 5.5], [-18.311, 0.836, 5.5], [-8.486, 0.463, 6.064], [-1.466, 0.463, 6.064], [-15.506, 0.463, 6.064], [-6.262, -1.49, 6.278], [-9.433, 5.487, 6.278], [-13.281, -1.49, 6.278], [-9.851, 2.102, 6.064], [-13.7, -4.876, 6.064], [-16.871, 2.102, 6.064], [-11.465, 5.328, 6.086], [-15.313, -1.649, 6.086], [-8.293, -1.649, 6.086], [-3.3, -1.716, 6.608], [-17.339, -1.716, 6.608], [-10.319, -1.716, 6.608], [-11.352, 3.382, 6.91], [-15.2, -3.595, 6.91], [-8.18, -3.595, 6.91], [-13.432, 3.217, 6.891], [-6.412, 3.217, 6.891], [-10.26, -3.76, 6.891], [-4.776, -0.235, 7.039], [-18.816, -0.235, 7.039], [-11.796, -0.235, 7.039], [-8.456, 3.144, 7.264], [-12.304, -3.834, 7.264], [-15.476, 3.144, 7.264], [-13.312, 1.204, 7.472], [-6.292, 1.204, 7.472], [-10.14, -5.774, 7.472], [-10.313, 0.91, 8.03], [-3.293, 0.91, 8.03], [-17.332, 0.91, 8.03], [-11.351, 6.031, 8.271], [-15.2, -0.946, 8.271], [-8.18, -0.946, 8.271], [-5.282, -1.238, 8.809], [-8.453, 5.739, 8.809], [-12.301, -1.238, 8.809], [-13.262, 3.809, 9.06], [-6.242, 3.809, 9.06], [-10.09, -3.168, 9.06], [-13.754, 0.193, 9.286], [-6.734, 0.193, 9.286], [-10.583, -6.784, 9.286], [-5.149, -3.296, 9.286], [-8.32, 3.682, 9.286], [-12.168, -3.296, 9.286], [-10.398, 3.549, 9.51], [-14.247, -3.429, 9.51], [-7.227, -3.429, 9.51], [-8.156, 1.66, 9.886], [-11.999, -5.317, 9.874], [-15.175, 1.656, 9.867], [-10.237, 1.516, 10.078], [-3.215, 1.511, 10.061], [-17.265, 1.515, 10.053], [-11.835, 4.971, 10.079], [-15.679, -2.003, 10.08], [-8.677, -1.997, 10.084], [-12.313, 1.385, 10.292], [-5.299, 1.382, 10.28], [-9.153, -5.587, 10.294], [-3.083, -0.548, 10.526], [-17.111, -0.54, 10.532], [-10.111, -0.534, 10.576], [-10.39, 6.142, 11.064], [-14.234, -0.83, 11.062], [-7.233, -0.825, 11.067], [-5.038, -2.684, 11.284], [-8.182, 4.284, 11.31], [-12.061, -2.675, 11.32], [-12.241, 3.951, 11.895], [-16.071, -3.021, 11.898], [-9.093, -3.028, 11.899], [-10.072, 2.046, 12.116], [-3.066, 1.981, 12.089], [-17.088, 1.996, 12.08], [-3.557, -1.567, 12.283], [-17.549, -1.536, 12.302], [-10.576, -1.555, 12.356], [-12.146, 1.942, 12.374], [-5.104, 1.933, 12.386], [-8.955, -5.046, 12.418], [-14.21, 1.799, 12.568], [-7.173, 1.763, 12.503], [-11.03, -5.209, 12.56], [-5.046, -0.1, 12.8], [-19.088, -0.117, 12.732], [-12.065, -0.076, 12.816], [-10.236, 6.766, 13.23], [-14.087, -0.221, 13.179], [-7.074, -0.228, 13.229], [-8.646, 3.132, 13.172], [-12.565, -3.856, 13.124], [-15.748, 3.15, 13.083], [-2.096, -0.39, 13.182], [-16.124, -0.323, 13.251], [-9.127, -0.309, 13.243], [-10.042, 4.696, 13.414], [-13.927, -2.31, 13.418], [-6.958, -2.314, 13.386], [-4.196, -2.614, 13.895], [-7.217, 4.356, 13.921], [-11.112, -2.685, 13.945], [-23.085, 4.201, 15.862], [-19.078, 6.625, 15.809], [-26.624, 2.057, 14.923], [-20.62, 2.134, 15.536], [-16.939, 4.171, 15.915], [-13.764, 6.82, 15.403], [-19.221, -0.499, 15.463], [-15.713, 1.903, 15.163], [-12.029, 4.432, 15.295], [-24.364, 6.617, 15.458], [-20.939, 8.707, 14.908], [-28.046, 3.918, 16.318], [-25.734, 4.358, 15.446], [-21.782, 6.46, 15.484], [-18.468, 8.983, 15.03], [-23.064, 1.895, 14.744], [-19.185, 4.218, 15.26], [-16.334, 6.584, 15.308], [-21.702, -0.247, 15.443], [-18.243, 1.828, 14.56], [-14.511, 4.229, 16.261], [-16.796, -0.42, 15.736], [-13.178, 2.088, 15.512], [-9.462, 4.184, 15.846], [-24.329, 3.022, 17.635], [-20.831, 5.318, 17.532], [-17.261, 7.777, 17.478], [-22.864, 0.778, 17.452], [-19.129, 3.065, 17.596], [-15.704, 5.547, 17.778], [-21.311, -1.576, 17.709], [-17.608, 0.892, 17.651], [-13.65, 2.889, 17.867], [-26.157, 5.339, 17.762], [-22.474, 7.696, 17.561], [-18.889, 9.951, 17.81], [-23.515, 5.493, 17.806], [-19.92, 7.702, 17.787], [-26.714, 2.873, 17.825], [-21.757, 3.009, 17.726], [-18.226, 5.411, 17.768], [-14.564, 7.714, 17.647], [-20.233, 0.719, 17.6], [-16.241, 2.986, 17.809], [-12.997, 5.468, 17.725], [-14.99, 0.712, 17.574], [-11.179, 2.972, 17.276], [-18.629, -1.367, 17.78], [-22.947, 3.992, 19.795], [-19.324, 6.318, 19.795], [-26.57, 1.667, 19.795], [-21.305, 1.667, 19.795], [-17.682, 3.992, 19.795], [-14.06, 6.318, 19.795], [-19.663, -0.659, 19.795], [-16.04, 1.667, 19.795], [-12.418, 3.992, 19.795], [-24.589, 6.318, 19.795], [-20.967, 8.644, 19.795], [-28.212, 3.992, 19.795], [-25.58, 3.993, 19.795], [-21.957, 6.318, 19.795], [-18.334, 8.644, 19.795], [-23.937, 1.667, 19.795], [-20.315, 3.993, 19.795], [-16.692, 6.318, 19.795], [-22.295, -0.659, 19.795], [-18.673, 1.667, 19.795], [-15.05, 3.993, 19.795], [-17.03, -0.659, 19.795], [-13.408, 1.667, 19.795], [-9.785, 3.993, 19.795], [-24.758, 2.83, 21.85], [-21.136, 5.155, 21.85], [-17.513, 7.481, 21.85], [-23.116, 0.504, 21.85], [-19.494, 2.83, 21.85], [-15.871, 5.155, 21.85], [-21.474, -1.822, 21.85], [-17.852, 0.504, 21.85], [-14.229, 2.83, 21.85], [-26.4, 5.155, 21.85], [-22.778, 7.481, 21.85], [-19.155, 9.807, 21.85], [-23.768, 5.155, 21.85], [-20.146, 7.481, 21.85], [-27.391, 2.83, 21.85], [-22.126, 2.83, 21.85], [-18.503, 5.155, 21.85], [-14.881, 7.481, 21.85], [-20.484, 0.504, 21.85], [-16.861, 2.83, 21.85], [-13.239, 5.155, 21.85], [-15.219, 0.504, 21.85], [-11.596, 2.83, 21.85], [-18.842, -1.822, 21.85]]}, "structure_relaxed_by_DFT": {"cell_angstrom": [[-10.191, 6.978, 0.0], [-10.868, -6.978, 0.0], [0.0, 0.0, 27.351]], "elements": ["Mo", "Mo", "Mo", "Mo", "Mo", "Mo", "Mo", "Mo", "Mo", "C", "C", "C", "C", "C", "C", "Mo", "Mo", "Mo", "Mo", "Mo", "Mo", "C", "C", "C", "C", "C", "C", "Mo", "Mo", "Mo", "Mo", "Mo", "Mo", "Mo", "Mo", "Mo", "Mo", "Mo", "Mo", "Mo", "Mo", "Mo", "Mo", "Mo", "Mo", "C", "C", "C", "C", "C", "C", "Mo", "Mo", "Mo", "Mo", "Mo", "Mo", "C", "C", "C", "C", "C", "C", "Mo", "Mo", "Mo", "Mo", "Mo", "Mo", "Mo", "Mo", "Mo", "Mo", "Mo", "Mo", "Mo", "Mo", "Mo", "Mo", "Mo", "Mo", "C", "C", "C", "C", "C", "C", "Mo", "Mo", "Mo", "Mo", "Mo", "Mo", "C", "C", "C", "C", "C", "C", "Mo", "Mo", "Mo", "Mo", "Mo", "Mo", "Mo", "Mo", "Mo", "Zn", "Zn", "Zn", "Zn", "Zn", "Zn", "Zn", "Zn", "Zn", "Zn", "Zn", "Zn", "Cu", "Cu", "Cu", "Cu", "Cu", "Cu", "Cu", "Cu", "Cu", "Cu", "Cu", "Cu", "Zn", "Zn", "Zn", "Zn", "Zn", "Zn", "Zn", "Zn", "Zn", "Zn", "Zn", "Zn", "Cu", "Cu", "Cu", "Cu", "Cu", "Cu", "Cu", "Cu", "Cu", "Cu", "Cu", "Cu", "Zn", "Zn", "Zn", "Zn", "Zn", "Zn", "Zn", "Zn", "Zn", "Zn", "Zn", "Zn", "Cu", "Cu", "Cu", "Cu", "Cu", "Cu", "Cu", "Cu", "Cu", "Cu", "Cu", "Cu", "Zn", "Zn", "Zn", "Zn", "Zn", "Zn", "Zn", "Zn", "Zn", "Zn", "Zn", "Zn", "Cu", "Cu", "Cu", "Cu", "Cu", "Cu", "Cu", "Cu", "Cu", "Cu", "Cu", "Cu"], "positions_angstrom": [[-11.291, 0.836, 5.5], [-4.272, 0.836, 5.5], [-18.311, 0.836, 5.5], [-8.486, 0.463, 6.064], [-1.466, 0.463, 6.064], [-15.506, 0.463, 6.064], [-6.262, -1.49, 6.278], [-9.433, 5.487, 6.278], [-13.281, -1.49, 6.278], [-9.851, 2.102, 6.064], [-13.7, -4.876, 6.064], [-16.871, 2.102, 6.064], [-11.465, 5.328, 6.086], [-15.313, -1.649, 6.086], [-8.293, -1.649, 6.086], [-3.3, -1.716, 6.608], [-17.339, -1.716, 6.608], [-10.319, -1.716, 6.608], [-11.352, 3.382, 6.91], [-15.2, -3.595, 6.91], [-8.18, -3.595, 6.91], [-13.432, 3.217, 6.891], [-6.412, 3.217, 6.891], [-10.26, -3.76, 6.891], [-4.776, -0.235, 7.039], [-18.816, -0.235, 7.039], [-11.796, -0.235, 7.039], [-8.456, 3.144, 7.264], [-12.304, -3.834, 7.264], [-15.476, 3.144, 7.264], [-13.312, 1.204, 7.472], [-6.292, 1.204, 7.472], [-10.14, -5.774, 7.472], [-10.313, 0.91, 8.03], [-3.293, 0.91, 8.03], [-17.332, 0.91, 8.03], [-11.351, 6.031, 8.271], [-15.2, -0.946, 8.271], [-8.18, -0.946, 8.271], [-5.282, -1.238, 8.809], [-8.453, 5.739, 8.809], [-12.301, -1.238, 8.809], [-13.262, 3.809, 9.06], [-6.242, 3.809, 9.06], [-10.09, -3.168, 9.06], [-13.754, 0.193, 9.286], [-6.734, 0.193, 9.286], [-10.583, -6.784, 9.286], [-5.149, -3.296, 9.286], [-8.32, 3.682, 9.286], [-12.168, -3.296, 9.286], [-10.398, 3.549, 9.51], [-14.247, -3.429, 9.51], [-7.227, -3.429, 9.51], [-8.154, 1.665, 9.877], [-11.994, -5.314, 9.875], [-15.164, 1.665, 9.876], [-10.236, 1.528, 10.08], [-3.212, 1.524, 10.071], [-17.247, 1.53, 10.078], [-11.848, 4.96, 10.096], [-15.689, -2.007, 10.082], [-8.686, -2.007, 10.094], [-12.323, 1.395, 10.323], [-5.306, 1.406, 10.298], [-9.151, -5.572, 10.295], [-3.099, -0.548, 10.514], [-17.132, -0.538, 10.521], [-10.136, -0.543, 10.55], [-10.377, 6.131, 11.047], [-14.232, -0.837, 11.063], [-7.22, -0.838, 11.052], [-5.058, -2.628, 11.265], [-8.204, 4.344, 11.284], [-12.078, -2.64, 11.289], [-12.266, 3.987, 11.904], [-16.115, -3.001, 11.863], [-9.119, -2.994, 11.889], [-10.083, 2.068, 12.123], [-3.084, 1.996, 12.107], [-17.115, 2.041, 12.115], [-3.591, -1.536, 12.269], [-17.571, -1.518, 12.293], [-10.616, -1.548, 12.336], [-12.161, 1.956, 12.394], [-5.13, 1.943, 12.391], [-8.991, -5.025, 12.382], [-14.227, 1.835, 12.546], [-7.194, 1.814, 12.486], [-11.054, -5.168, 12.505], [-5.077, -0.076, 12.86], [-19.104, -0.081, 12.768], [-12.099, -0.059, 12.857], [-10.266, 6.789, 13.188], [-14.135, -0.214, 13.153], [-7.133, -0.184, 13.166], [-8.65, 3.201, 13.14], [-12.584, -3.818, 13.124], [-15.75, 3.23, 13.062], [-2.122, -0.326, 13.145], [-16.184, -0.251, 13.239], [-9.184, -0.241, 13.187], [-10.086, 4.693, 13.409], [-14.004, -2.343, 13.382], [-6.974, -2.275, 13.39], [-4.156, -2.602, 13.891], [-7.185, 4.352, 13.913], [-11.129, -2.674, 13.946], [-23.057, 4.304, 15.825], [-18.915, 6.563, 15.713], [-26.661, 1.956, 15.092], [-20.536, 2.082, 15.415], [-16.923, 4.143, 15.893], [-13.557, 6.763, 15.436], [-19.194, -0.484, 15.449], [-15.64, 1.886, 15.251], [-12.0, 4.409, 15.344], [-24.263, 6.626, 15.372], [-20.877, 8.86, 14.928], [-27.979, 4.023, 16.304], [-25.629, 4.259, 15.484], [-21.624, 6.568, 15.441], [-18.402, 8.977, 15.066], [-23.012, 1.939, 14.815], [-19.134, 4.161, 15.131], [-15.984, 6.412, 15.452], [-21.674, -0.269, 15.382], [-18.055, 1.692, 14.735], [-14.5, 4.249, 16.238], [-16.735, -0.519, 15.7], [-13.16, 2.086, 15.366], [-9.419, 4.214, 15.824], [-24.305, 2.983, 17.507], [-20.816, 5.281, 17.412], [-17.234, 7.707, 17.438], [-22.843, 0.76, 17.414], [-19.103, 3.042, 17.507], [-15.69, 5.459, 17.809], [-21.301, -1.546, 17.647], [-17.588, 0.852, 17.564], [-13.622, 2.851, 17.767], [-26.137, 5.306, 17.738], [-22.459, 7.702, 17.484], [-18.816, 9.897, 17.718], [-23.49, 5.495, 17.779], [-19.929, 7.671, 17.636], [-26.685, 2.81, 17.712], [-21.738, 2.988, 17.572], [-18.234, 5.378, 17.724], [-14.57, 7.666, 17.542], [-20.215, 0.744, 17.531], [-16.206, 2.919, 17.732], [-12.952, 5.437, 17.681], [-14.935, 0.657, 17.519], [-11.115, 2.975, 17.353], [-18.683, -1.376, 17.734], [-22.958, 3.968, 19.704], [-19.335, 6.294, 19.704], [-26.58, 1.642, 19.704], [-21.316, 1.642, 19.704], [-17.693, 3.968, 19.704], [-14.07, 6.294, 19.704], [-19.673, -0.684, 19.704], [-16.051, 1.642, 19.704], [-12.428, 3.968, 19.704], [-24.6, 6.294, 19.704], [-20.977, 8.619, 19.704], [-28.222, 3.968, 19.704], [-25.59, 3.968, 19.704], [-21.967, 6.294, 19.704], [-18.345, 8.619, 19.704], [-23.948, 1.642, 19.704], [-20.325, 3.968, 19.704], [-16.702, 6.294, 19.704], [-22.306, -0.684, 19.704], [-18.683, 1.642, 19.704], [-15.06, 3.968, 19.704], [-17.041, -0.684, 19.704], [-13.418, 1.642, 19.704], [-9.796, 3.968, 19.704], [-24.769, 2.805, 21.759], [-21.146, 5.131, 21.759], [-17.524, 7.456, 21.759], [-23.127, 0.479, 21.759], [-19.504, 2.805, 21.759], [-15.881, 5.131, 21.759], [-21.485, -1.847, 21.759], [-17.862, 0.479, 21.759], [-14.239, 2.805, 21.759], [-26.411, 5.131, 21.759], [-22.788, 7.456, 21.759], [-19.166, 9.782, 21.759], [-23.779, 5.131, 21.759], [-20.156, 7.456, 21.759], [-27.401, 2.805, 21.759], [-22.137, 2.805, 21.759], [-18.514, 5.131, 21.759], [-14.891, 7.456, 21.759], [-20.494, 0.479, 21.759], [-16.872, 2.805, 21.759], [-13.249, 5.131, 21.759], [-15.23, 0.479, 21.759], [-11.607, 2.805, 21.759], [-18.852, -1.847, 21.759]]}, "run_times": ["search of a film's placings with PET-MAD (204 atoms): 349 s on 16 vCPUs (Intel Xeon).", "r²SCAN+rVV10 relaxation of a slab, 5 runs (96 to 204 atoms): 140 to 1,415 s each on 16 vCPUs (AMD EPYC, Intel Xeon)."]}